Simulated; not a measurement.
{"formula": "NbFe2", "space_group": "P6_3/mmc", "property": "relaxed structure and ground state", "method": {"name": "LDA", "program": "dft", "in_general": "The crystal is relaxed with density functional theory in a plane-wave PAW code, using LDA, the local density approximation, with spin. DFT starts from a learned potential's guess (PET-MAD or PET-OMat) where that lies near the starting structure, and from the starting structure too where the guess goes far. A few collinear magnetic orders are tried wherever a moment survives, and the relaxation keeps the starting symmetry unless such an order lowers it. All this is at 0 K, for perfectly ordered crystals, without zero-point energy, spin–orbit coupling, a Hubbard U or long-range dispersion forces.", "caveats": ["Its PAW files were made for PBE, and in tests two programs' LDA formation energies typically differed by 0.01 eV per atom, and by 0.02 in oxides."]}, "values": {"volume_Å3_per_atom": 12.01, "density_g_per_cm3": 9.43, "formation_energy_eV_per_atom": -0.172, "band_gap_eV": 0.0, "magnetic_order": "ferrimagnetic", "net_spin_moment_μB_per_formula_unit": 0.29, "largest_atomic_spin_moment_μB": 0.34}, "structure": {"cell": {"a": 4.667, "c": 7.636}, "sites": [["Nb", "4f", "1/3", "2/3", 0.0658], ["Fe", "2a", 0, 0, 0], ["Fe", "6h", 0.8293, 0.6586, 0.25]], "relaxed_in": "LDA", "starting_structure": "a calculated one from the Materials Project", "before_relaxation": {"space_group": "P6_3/mmc", "cell": {"a": 4.777, "c": 8.078}, "sites": [["Nb", "4f", "1/3", "2/3", 0.0669], ["Fe", "2a", 0, 0, 0], ["Fe", "6h", 0.8297, 0.6594, 0.25]]}}, "notes_on_the_results": {"notes": ["Relaxed NbFe₂: space group P6_3/mmc, 12 atoms in the primitive cell, 12.01 Å³ per atom, 9.43 g/cm³", "Neighbours: Nb has 12 Fe (6 at 2.73, 3 at 2.74 and 3 at 2.75 Å) and 4 Nb (1 at 2.81 and 3 at 2.88 Å). Fe1 has 6 Fe at 2.36 Å and 6 Nb at 2.74 Å [icosahedron]. Fe2 has 6 Fe (2 at 2.28, 2 at 2.36 and 2 at 2.39 Å) and 6 Nb (4 at 2.73 and 2 at 2.75 Å) [icosahedron].", "Formation energy: −0.172 eV per atom, from bcc Nb (space group Im-3m) and hcp Fe (space group P6_3/mmc; LDA puts this form 160 meV per atom lower than bcc Fe).", "Magnetism: ferrimagnetic, with a net moment of 0.29 μB per formula unit (μ₀M = 0.094 T). Spins are parallel out to 2.28 Å, and opposed in all of the Fe1–Fe2 pairs at 2.36 Å and in none of the Fe2–Fe2 pairs at 2.39 Å. The moments within atomic spheres, whose radii are about 0.4 of each atom's shortest bond and so grow with it, are Nb −0.06, Fe1 −0.28, Fe2 0.34 μB. DFT often gives a metal weak moments that the real one lacks, so these may not be real.", "This is the lowest state found from 31 collinear starts. On the structure relaxed from parallel spins, rougher runs with fewer k-points give the states these energies in meV per Fe, by the share of pairs that are opposed: this order (all of Fe1–Fe2 at 2.36 Å and none of Fe2–Fe2 at 4.04 Å), 0; all of Fe2–Fe2 at 4.04 Å (0.2 μB on only half of the Fe), +2.4; no moments, +2.4. Some spins of a parallel start turned over by themselves, so there is no relaxed parallel state to compare with.", "Band gap (LDA): none, so it is a metal. The density of states at the Fermi level, averaged over about 0.1 eV, is 0.98 per eV per atom. Its spin polarisation is 15%, in favour of the minority spin."]}, "run_times": {"this_calculation": ["LDA single point, 13 runs (12 atoms, spin-polarised): from 9 s (75 k-points) to 8.2 min (320 k-points, light settings) on 4 vCPUs, summing to 46 min.", "LDA single point, 18 runs (spin-polarised, light settings): from 21 s (24 atoms, 160 k-points) to 7.3 min (12 atoms, 320 k-points) on 16 vCPUs, summing to 31 min.", "LDA single point (12 atoms, 320 k-points, spin-polarised, light settings): 2.7 min on 32 vCPUs (AMD EPYC).", "LDA relaxation, 9 runs: from 6 s (12 atoms, 756 k-points, 5 steps) to 4.0 min (24 atoms, 378 k-points, spin-polarised, 5 steps) on 16 vCPUs, summing to 6.8 min.", "LDA single point, 14 runs (12 atoms): from 6 s (320 k-points, light settings) to 58 s (320 k-points, spin-polarised, light settings) on 4 vCPUs, summing to 4.8 min.", "LDA single point, 2 runs (24 atoms, spin-polarised): 50 s (160 k-points, light settings) and 54 s (378 k-points) on 16 vCPUs (Intel Xeon).", "LDA single point with band energies (12 atoms, 756 k-points, bands at 138 k-points, spin-polarised): 18 s on 16 vCPUs (Intel Xeon).", "Together these used 16 vCPU-hours."]}}